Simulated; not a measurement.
{"formula": "Mg14ZnCoO16", "space_group": "P4/mmm", "property": "relaxed structure and formation energy", "method": {"name": "r²SCAN+U (U = 2.3 eV on Co)", "program": "dft", "known_error": "On oxides and halides with a U in our tests, it missed measured formation enthalpies by 0.03 eV per atom and volumes by 1% on average. Its competing phases and elements may have used any of our builds. Put on one zero, their energies agreed within 0.13 meV per atom in nine of ten, but about one magnetic run in fifty ended in another state."}, "notes": ["A learned potential took the relaxation's first steps, and DFT finished it. No distortion of lower symmetry was looked for, except any that an order of spins or orbitals brings, so the crystal may be unstable against one.", "The hull is built from a list of measured and predicted phases of these elements, in the same method. Most of those were relaxed by a learned potential and then loosely by DFT, which in a few left the potential's cell as it was.", "The energies of the metals with a U, and of O₂, F₂ and Cl₂, each have a shift that is fitted to measured formation enthalpies.", "A label such as Mg1 counts that element's sites, in the structure's order.", "The formation energy is relative to hcp Mg, hcp Zn, Co's fitted energy and O₂'s fitted energy.", "The relaxed crystal is itself among the listed phases, one from the Materials Project.", "In our tests on oxides, the gap in r²SCAN with a U missed measured ones by 0.5 eV on average, and was about as often too wide as too narrow.", "r²SCAN+U can choose the wrong magnetic order, or give one to a crystal that really has none."], "caution": "Some of these results are doubtful; see the notes after them.", "values": {"formation_energy_eV_per_atom": -2.845, "energy_above_hull_meV_per_atom": 6, "band_gap_eV": 3.54, "density_g_per_cm3": 4.0, "volume_Å3_per_atom": 9.35, "magnetic_order": "antiferromagnetic", "kind_of_order_is_decided_in_this_method": true, "net_moment_μB_per_formula_unit": 0.0, "dimensions_of_bonding": 3, "is_polar": false, "nearest_neighbours_Å": {"Mg–O": 2.08, "Co–O": 2.11, "Zn–O": 2.11}, "neighbours": {"Mg1, Mg2, Mg3 and Mg4": "6 O at 2.08 to 2.11 Å [MgO₆ octahedron]", "Zn": "6 O (2 at 2.11 and 4 at 2.13 Å) [ZnO₆ octahedron]", "Co": "6 O (2 at 2.11 and 4 at 2.13 Å) [CoO₆ octahedron]", "O1": "2 Zn at 2.11 Å and 4 Mg at 2.11 Å", "O2": "4 Mg at 2.11 Å and 2 Co at 2.11 Å", "O3 and O4": "6 Mg at 2.11 Å", "O5": "5 Mg (1 at 2.08 and 4 at 2.11 Å) and 1 Zn at 2.13 Å", "O6": "5 Mg (1 at 2.08 and 4 at 2.11 Å) and 1 Co at 2.13 Å"}, "shortest_distances_of_other_pairs_Å": {"Mg–Co": 2.98, "Mg–Mg": 2.98, "Mg–Zn": 2.98}, "lowest_mixture_of_other_formulas": [{"formula": "MgO", "space_group": "Fm-3m", "share_of_atoms": 0.688, "formation_energy_eV_per_atom": -3.047, "structure_is_from": "the Materials Project"}, {"formula": "Mg3CoO4", "space_group": "Pm-3m", "share_of_atoms": 0.25, "formation_energy_eV_per_atom": -2.597, "structure_is_from": "the Materials Project"}, {"formula": "ZnO", "space_group": "P6_3mc", "share_of_atoms": 0.062, "formation_energy_eV_per_atom": -1.71, "structure_is_from": "the Materials Project"}], "energy_above_that_mixture_meV_per_atom": 6}, "structure": {"cell": {"a": 8.426, "c": 4.213}, "sites": [["Mg", "2e", 0, 0.5, 0.5], ["Mg", "4k", 0.25, 0.25, 0.5], ["Mg", "4l", 0.25, 0, 0], ["Mg", "4n", 0.25, 0.5, 0], ["Zn", "1b", 0, 0, 0.5], ["Co", "1d", 0.5, 0.5, 0.5], ["O", "1a", 0, 0, 0], ["O", "1c", 0.5, 0.5, 0], ["O", "2f", 0, 0.5, 0], ["O", "4j", 0.25, 0.25, 0], ["O", "4m", 0.2528, 0, 0.5], ["O", "4o", 0.2472, 0.5, 0.5]], "relaxed_in": "r²SCAN+U (U = 2.3 eV on Co)", "before_relaxation": {"source": "a calculated one from the Materials Project", "space_group": "P4/mmm", "cell": {"a": 8.541, "c": 4.246}, "sites": [["Mg", "2e", 0, 0.5, 0.5], ["Mg", "4k", 0.2505, 0.2505, 0.5], ["Mg", "4l", 0.2503, 0, 0], ["Mg", "4n", 0.2497, 0.5, 0], ["Zn", "1b", 0, 0, 0.5], ["Co", "1d", 0.5, 0.5, 0.5], ["O", "1a", 0, 0, 0], ["O", "1c", 0.5, 0.5, 0], ["O", "2f", 0, 0.5, 0], ["O", "4j", 0.2503, 0.2503, 0], ["O", "4m", 0.2536, 0, 0.5], ["O", "4o", 0.2471, 0.5, 0.5]]}}, "notes_on_the_results": {"notes": ["Through its 6 O, each Mg shares edges with 10 to 12 Mg, 0 to 2 Zn and 0 to 2 Co, and corners with 2 to 6 Mg (Mg–O–Mg 179 to 180°), 0 to 2 Zn and 0 to 2 Co. Through its 6 O, Zn shares edges with 12 Mg, and corners with 4 Mg and 2 Zn (Zn–O–Zn 180°). Through its 6 O, Co shares edges with 12 Mg, and corners with 4 Mg and 2 Co (Co–O–Co 180°).", "Another structure of this formula, one from the Materials Project in space group Pmmm, is level with the crystal, and has nearly the same volume.", "Occupations of the d shells' natural orbitals, out of 1 for each spin, with U = 2.3 eV on Co: Co, majority 1.00 × 4, 0.99 and minority 0.99 × 2, 0.14, 0.13, 0.05.", "The electrons with a U may settle in several states, and this is the lowest that a search found in this cell. The orbitals with a U have less symmetry than the starting structure, and the atoms were free to follow.", "Whether the band gap is direct is left open, since the calculated cell, of 64 atoms, is nearly 32 copies of a smaller one, whose bands it folds together."]}, "run_times": {"relaxation_and_ground_state": ["The learned potential PET-OMat, first guess at the structure, which DFT may not use (32 atoms): 13 s on 4 vCPUs (AMD EPYC).", "r²SCAN+U single point, 3 runs (32 atoms, 32 k-points, spin-polarised): 49 to 56 s each on 4 vCPUs (AMD EPYC), summing to 2.6 min.", "r²SCAN+U search for the lowest filling of the orbitals (32 atoms, 8 k-points, spin-polarised, light settings): 2.2 min on 4 vCPUs (AMD EPYC).", "r²SCAN+U search for the lowest filling of the orbitals (64 atoms, 8 k-points, spin-polarised, light settings): 25 s on 16 vCPUs (AMD EPYC).", "r²SCAN+U single point, 5 runs (32 atoms): from 14 s (24 k-points, light settings) to 36 s (32 k-points, spin-polarised) on 4 vCPUs (AMD EPYC), summing to 2.3 min.", "r²SCAN+U single point, 11 runs (spin-polarised): from 9 s (32 atoms, 30 k-points, light settings) to 24 s (64 atoms, 12 k-points, light settings) on 16 vCPUs (AMD EPYC), summing to 2.6 min.", "r²SCAN+U relaxation, 4 runs (spin-polarised): from 21 s (32 atoms, 32 k-points, 5 steps) to 2.1 min (64 atoms, 72 k-points, 4 steps) on 16 vCPUs (AMD EPYC), summing to 3.5 min.", "r²SCAN+U single point with band energies, 2 runs (64 atoms, 72 k-points, spin-polarised): 2.0 min (bands at 66 k-points) and 2.3 min (bands at 108 k-points) on 16 vCPUs (AMD EPYC).", "Together these used 3.4 vCPU-hours."]}}